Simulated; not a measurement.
{"formula": "MgPdPt2O6", "space_group": "Cmmm", "property": "point defect", "of": {"defect": "O vacancy", "site": ["O", "8p", 0.2125, 0.3723, 0]}, "method": {"name": "DD-RSH-CAM supercell at one k-point, with the atoms held where r²SCAN left them after a search in PBEsol, and corrected for its size", "program": "VASP 6.6.1, with our DFT code for the band gap and the permittivities, and pydefect 0.10.1 for the correction", "known_error": "Seven anion vacancies' levels were 0.2 eV from measured ones on average."}, "notes": ["VASP then ran DD-RSH-CAM on three of the defect's structures and on the perfect cell, with the atoms held. Those are the states that were stable in r²SCAN or might become so, and the hybrid hasn't tested any other charge. The valence-band top is the perfect cell's highest level, moved by r²SCAN's step from its k-point to the true top, and the gap of 2.6 eV is DD-RSH-CAM's by our DFT code. These values leave out spin–orbit coupling, which hardly changes the ground state's gap. DD-RSH-CAM's share of exact exchange falls from 100% at short range to 12% at long range, which is the inverse of the crystal's electronic permittivity, and is half way between at 0.3 Å. Where a band edge is made of d levels whose shell isn't full, DD-RSH-CAM's gap can be far too wide: by 1 to 3 eV in the monoxides from MnO to NiO (Liu et al., 2020, J. Phys.: Condens. Matter 32, 015502). In our tests it is 0.7 eV too wide in TiO₂, whose shell is empty, and in LiCoO₂, whose cobalt has no moment, it is 6.5 eV where HSE06 gives 4.2.", "This method has missed carriers that trap themselves on low-spin Co in its oxides, so it may miss one on Pd and Pt here, and a level near a band edge may in truth be deeper.", "Each charge's spin was chosen at a k-point that splits degenerate levels, and in PBEsol unless another came close there, so a higher one may be the true one."], "caution": "Some of these results are doubtful; see the notes after them.", "values": {"host_band_gap_eV": 2.64, "stable_charges": [0, -1, -2], "transition_levels": [{"charges": "0/-1", "above_valence_band_eV": 1.32, "below_conduction_band_eV": 1.32}, {"charges": "-1/-2", "above_valence_band_eV": 2.2, "below_conduction_band_eV": 0.44}]}, "structure": {"cell": {"a": 7.079, "b": 9.92, "c": 3.17}, "sites": [["Mg", "2a", 0, 0, 0], ["Pd", "2b", 0.5, 0, 0], ["Pt", "4f", 0.25, 0.25, 0.5], ["O", "4j", 0, 0.1482, 0.5], ["O", "8p", 0.2125, 0.3723, 0]], "relaxed_in": "r²SCAN", "starting_structure": "a calculated one from the Open Quantum Materials Database"}, "ground_state": {"method": "r²SCAN", "program": "our DFT code", "energy_above_hull_meV_per_atom": 0, "magnetic_order": "none"}, "notes_on_the_results": {"notes": ["Charges from +2 to −4 were calculated, in a supercell of 80 atoms whose images lie 9.5 Å apart. There, at one mean-value k-point, away from Γ, VASP relaxed 18 defect structures with PBEsol, and then, with r²SCAN, the best at each charge that the defect held. A relaxation stops, often at its first step in the second functional, once it is predicted to gain under 4 meV more in the first or 8 meV in the second, and that gain is counted. One that runs out of steps may have up to 50 meV left. The size correction (after Kumagai and Oba) uses a static permittivity of 11.5 to 13.6 by axis. Of two sites it is on the one that is lowest at a charge of +2, by 0.77 eV in PBEsol. Its other charges were started only there, and on another site its levels may differ.", "As the Fermi level rises through the gap, the defect's charge goes from 0 to −1, then −2. (0/−1) lies 1.32 eV above the valence-band top and 1.32 eV below the conduction-band bottom. (−1/−2) lies 2.20 eV above the valence-band top and 0.44 eV below the conduction-band bottom. No positive state was found to be stable in the gap.", "Counting from the valence-band top, the study from r²SCAN's energies, in HSE06's gap of 2.2 eV, has (0/−1) at 1.35 eV; (−1/−2) at 1.91 eV. That puts (0/−1) 0.82 eV and (−1/−2) 0.26 eV below HSE06's conduction-band bottom. Not all of that study's levels are settled.", "At a charge of 0, its nearest Pd (at first 1.97 Å away) moves about 0.3 Å inwards, its 2 nearest Pt (at first 2.01 Å away) move about 0.1 Å inwards, and its nearest Mg (at first 2.40 Å away) moves about 0.15 Å outwards. At a charge of −1, with one unpaired electron and 68% of the atoms' spin on two Pt and one O, its nearest Pd (at first 1.97 Å away) moves about 0.3 Å inwards, its 2 nearest Pt (at first 2.01 Å away) move about 0.15 Å inwards, and its nearest Mg (at first 2.40 Å away) moves about 0.15 Å outwards. At a charge of −2, with two unpaired electrons and 71% of the atoms' spin on one Pd and two Pt, its nearest Pd (at first 1.97 Å away) moves about 0.35 Å inwards, its 2 nearest Pt (at first 2.01 Å away) move about 0.15 Å inwards, and its nearest Mg (at first 2.40 Å away) moves about 0.15 Å outwards.", "At a charge of −2, DD-RSH-CAM leaves a force of 0.9 eV/Å, net of any in the perfect cell, on an atom, so that state might gain up to some tenths of an eV by relaxing.", "The remaining notes are on the crystal's structure and ground state.", "In our tests on compounds of Rh, Ir, Pd, Pt or Au with oxygen or a halogen, so narrow a gap in r²SCAN was typically 45 to 65% narrower than HSE06's, which may itself be too wide."]}, "run_times": {"this_property": ["Our DFT code, r²SCAN DFPT permittivity and Born charges with their ground state (10 atoms, 240 k-points, further k-points of its own for the field's response): 24 s on 16 vCPUs (AMD EPYC).", "Our DFT code, RPA@r²SCAN dielectric matrix at one q-point with its ground state (10 atoms, 9 k-points, 999 empty bands, 150 eV screening cutoff): 7 s on 16 vCPUs (AMD EPYC).", "Our DFT code, DD-RSH-CAM single point (10 atoms, 150 k-points): 55 s on 16 vCPUs (AMD EPYC).", "Our DFT code, DD-RSH-CAM's screened stand-in single point with band energies (10 atoms, 150 k-points, bands at 5 k-points): 51 s on 16 vCPUs (AMD EPYC).", "Our DFT code, r²SCAN single point (10 atoms, 105 k-points): 7 s on 4 vCPUs (AMD EPYC).", "Our DFT code, HSE06 single point with band energies (10 atoms, 150 k-points, bands at 5 k-points): 94 s on 16 vCPUs (AMD EPYC).", "Our DFT code, r²SCAN single point with band energies (10 atoms, 150 k-points, bands at 4 k-points): 8 s on 4 vCPUs (AMD EPYC).", "Our DFT code, r²SCAN DFPT Γ-point phonons, permittivity and Born charges with their ground state (10 atoms, 240 k-points, further k-points of its own for the field's response): 43 s on 16 vCPUs (AMD EPYC).", "pydefect, finite-size charge corrections, 21 runs: 2 to 4 s each on 4 vCPUs, summing to 58 s.", "Its runs, timed or not, include those on the perfect crystal, and the semilocal search for the defect's structures."]}}